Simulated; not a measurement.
{"formula": "Y3PtIn3Sn2", "space_group": "P-62m", "property": "vacancy", "of": {"defect": "Pt vacancy", "charge": 0}, "method": {"name": "r²SCAN supercell, relaxed in a fixed cell", "program": "dft", "known_error": "In 25 pure metals the vacancy's energy was 0.3 eV from the measured one on average and up to 1.1 eV off; no alloy or metallic compound was checked, and of magnetic compounds only two oxides, whose O vacancies were 0.3 and 0.9 eV too high."}, "notes": ["It is in a supercell of 54 atoms that repeats every 11.6 Å.", "In the compound the chemical potential of Pt is at most its element's, and wherever it is lower, the vacancy costs less by as much.", "The values leave out spin–orbit coupling."], "values": {"formation_energy_with_its_atom_put_in_its_element_eV": 1.76, "the_same_with_no_atom_moved_eV": 2.19, "element_as": "fcc Pt (space group Fm-3m)", "change_of_net_moment_muB": 0.0}, "structure": {"cell": {"a": 7.586, "c": 4.404}, "sites": [["Y", "3f", 0.392, 0, 0], ["Pt", "1a", 0, 0, 0], ["In", "3g", 0.7641, 0, 0.5], ["Sn", "2d", "1/3", "2/3", 0.5]], "relaxed_in": "r²SCAN", "starting_structure": "a calculated one from the Alexandria database"}, "ground_state": {"method": "r²SCAN", "program": "dft", "energy_above_hull_meV_per_atom": 24, "magnetic_order": "none"}, "notes_on_the_results": {"notes": ["Relaxing moves the nearest atoms: 6 In by 0.08 Å inwards; 3 Y by 0.18 Å inwards.", "A learned potential (PET-OMat) gave DFT its first guess, and found no other low minimum by pushing the atoms around this vacancy."]}, "run_times": {"this_property": ["The learned potential PET-OMat, relaxations of a supercell with a vacancy (53 atoms, 1 defect position): 32 s on 16 vCPUs (AMD EPYC).", "r²SCAN relaxation in a fixed cell, 2 runs (16 k-points): 20 s (53 atoms, 6 steps) and 50 s (54 atoms, 4 steps) on 16 vCPUs.", "r²SCAN single point, 4 runs (53 atoms): from 10 s (16 k-points) to 61 s (5×5×5 k-mesh) on 16 vCPUs (AMD EPYC), summing to 2.5 min.", "r²SCAN single point, 2 runs (9 atoms): 19 s (96 k-points) and 81 s (750 k-points) on 4 vCPUs (Intel Xeon).", "Together these used 73 vCPU-minutes.", "Its runs, timed or not, include those on the perfect crystal, but not any shared ones behind its element's energy."]}}